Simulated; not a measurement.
{"series": "Guests put into the same voids of amorphous Cu₅₀Ta₅₀, in which only the guest changes", "guest": "Sb", "host": "amorphous Cu₅₀Ta₅₀", "what": "One extra Sb atom, put in turn into each cell's roomiest void and the roomiest that lies 4.5 Å or more from that, and the lowest way that was found out of the place in which it comes to rest. That can be the site of a host atom, which it has pushed away. These are single hops, often uphill or with neighbours moving too, and not a path across the film.", "method": "Plane-wave PAW DFT in our DFT code, in neutral cells at the host's own lattice, with a Gaussian smearing of 0.1 eV and no vibrational terms. r²SCAN relaxed the atoms to about 0.025 eV/Å, and ran climbing-image elastic bands to 0.06, at the one k-point (¼, ¼, ¼) and without the program's default test that a top has only one unstable direction. Its energies are single points with a search for lower electronic states, on a shifted 2×2×2 mesh, with a smooth cutoff centred on 510 eV, and are extrapolated to no smearing. PBEsol and RPBE have the same structures, scaled to the host's volume in that functional, with no relaxation or search of their own, so a very low barrier can come out negative. They start from r²SCAN's state, or for a foreign guest from V to Ni afresh, with a moment on it.", "search": "The learned potential PET-MAD-S 1.6 let the guest fall, up to six times, to any lower state that it found within 2 Å or behind a barrier under 0.3 eV. It then pulled it in up to 16 directions until it rested in a well 2 Å or more away, and relaxed up to six of those paths. r²SCAN ran up to four of the lowest. From r²SCAN's start, another learned potential then made bands to up to 32 points around the guest, and r²SCAN ran up to three of the lowest. Where r²SCAN met a lower start, both searches proposed again from there, for up to six rounds in all. r²SCAN's lowest band from the last start that moves the guest 1.8 Å or more is given, with any that ends in a well preferred.", "definitions": "The solution energy is the cell's with the guest, less the host's and that of an atom of the guest's element. Where the host relaxed to a lower state once the guest was taken out, that state is the reference (host_settled_by_eV). The barrier is the path's top over its start, and the top over the element is the sum of those two. Any settling of the glass along the path counts in its top and end. An element's reference is its crystal, relaxed in each functional: rhombohedral Sb. A rate is (kT/h) exp(−barrier/kT), with that prefactor assumed, for a guest that is already at the start. It ignores the hop back, and so is no rate of diffusion. Neighbours lie within 0.45 Å of the sum of the two covalent radii. Charges and volumes are Bader's, and are null where the program warned of unstable basins at or beside the guest, and for Be, whose charges proved erratic. Moments are Hirshfeld's, and in a host that is otherwise no magnet a small one on the cell alone may be an artefact. atoms_near lists those within 3.6 Å of the guest, by their x, y and z from it in Å. band is at the one k-point, and gives each image's distance of the guest from its start in Å, and its energy in eV. Of the other bands, an unfinished one was usually stopped as too high, so its top is no saddle, and one to no well ends under 0.05 eV below its top. band's_warnings are the program's own codes. estimated_change_at_a_relaxed_volume_eV comes from the pressures and the bulk modulus, and isn't included in any value.", "lab_check": "This missed its check. In 16 scored cases in glasses of metals alone, the main method's mean barrier was on average 48% from the measured activation energy of diffusion (Hahn et al., 1987; Dörner and Mehrer, 1991; Sharma et al., 1994; Faupel et al., 2003; Rigoni et al., 2024), and too low in all, where our mark was 20%. So these single hops' barriers and rates shouldn't be taken for those of long-range diffusion. Changes between guests in one glass were off by a mean of 0.18 eV, or 65% of their measured size, and 8 of the 8 over 0.3 eV had the right sign. Ag's mean barrier in CuZr was 32% over a doubtful measurement that we had set aside beforehand. No solution energy was checked.", "known_errors": "Sites differ, so in nitrides and carbides a case's mean solution energy has a standard error of about 0.24 eV (34% of its typical size), and its mean barrier one of 0.23 eV (18%). In other hosts those are 0.16 eV (26%) and 0.18 eV (16%). A missed path leaves a barrier too high, and a missed site leaves a solution energy too high and usually its barrier too low. A settling of the glass that no run exposed counts as binding, and leaves a solution energy too low. The later rounds of the search lowered the first round's top by over 0.1 eV in 161 of 791 voids. In 5% of hops the motion across the top is chiefly the host's, so the barrier of the guest's own step may differ. In 15 cases, a search twice as hard from another seed moved 90 solution energies by a mean of 0.24 eV (31% of their mean size): 22 down and 14 up by over 0.1 eV, and at worst by 2.0. It moved 88 barriers by a mean of 0.29 eV (22% of their mean size): 22 down and 24 up by over 0.1 eV, and at worst by 2.5. It moved those 15 cases' mean barriers by a mean of 0.16 eV (12% of their mean size). Going from the one k-point to the mesh moved 1309 barriers of voids and vacancies by a mean of 0.05 eV (5% of their mean size), and a 3×3×3 mesh then moved 16 voids' barriers by a mean of 0.02 eV (1% of their mean size). VASP's r²SCAN, on the same structures, differed from 23 barriers by a mean of 0.005 eV (0.5% of their mean size). The test of a top's order left 13 voids' barriers unchanged, 12 of them in metallic glasses. Three more, in trial cells of nitrides, gave no comparison, as the repeat found a lower start. No larger cell was tried.", "the_host": {"cells": "3 periodic cells with no surface, chosen from four or five for a low energy and no strong Bragg peak, though so small a cell can be partly ordered or demixed. Learned potentials quenched them from the melt (NEP89, under 1 GPa, at about 2 K/ps; PET-MAD-S 1.6 at about 50 K/ps). The learned PET-MAD-S 1.6 annealed each briefly and kept whichever of 550 or more local disturbances, swaps of unlike atoms among them, lowered it, and r²SCAN relaxed it to about zero stress. Such a glass can still settle further, and a deposited film can be more porous, less pure or crystalline.", "atoms_in_a_cell": {"Cu": 50, "Ta": 50}, "in_r²SCAN_without_spin": {"density_g_cm3": 13.54, "one_cell's_rough_bulk_modulus_GPa": 190, "states_at_the_Fermi_level_per_eV_and_atom": 0.66}}, "over_the_voids": {"solution_energy_eV": {"count": 6, "mean": {"PBEsol": 0.59, "RPBE": 0.7}, "r²SCAN's_range": [0.03], "r²SCAN's_standard_error": 0.18, "methods'_agreement_beyond_0.05_eV": {"on_each_member's_sign": {"agree": 5, "disagree": 0, "too_close_to_tell": 1}, "on_each_pair's_order": {"agree": 13, "disagree": 0, "too_close_to_tell": 2}}}, "barrier_eV": {"count": 6, "mean": {"RPBE": 1.02}, "r²SCAN's_range": [0.57], "r²SCAN's_standard_error": 0.22, "methods'_agreement_beyond_0.05_eV": {"on_each_member's_sign": {"agree": 6, "disagree": 0}, "on_each_pair's_order": {"agree": 12, "disagree": 0, "too_close_to_tell": 3}}}, "top_over_the_element_eV": {"count": 6, "mean": {"r²SCAN": 1.76, "PBEsol": 1.71, "RPBE": 1.72}, "r²SCAN's_range": [1.28], "r²SCAN's_standard_error": 0.13, "methods'_agreement_beyond_0.05_eV": {"on_each_member's_sign": {"agree": 6, "disagree": 0}, "on_each_pair's_order": {"agree": 12, "disagree": 1, "too_close_to_tell": 2}}}}, "voids": [{"cell": 1, "took_the_site_of_a_host_atom": "Cu", "barrier_eV": {"PBEsol": 0.87, "RPBE": 0.54}, "end_over_start_eV": {"PBEsol": 0.22, "RPBE": -0.13}, "log10_of_the_hop's_rate_per_s": {"100 °C": {"r²SCAN": 1.8, "PBEsol": 1.1, "RPBE": 5.6, "spread": 4.5}, "400 °C": {"r²SCAN": 7.0, "PBEsol": 6.6, "RPBE": 9.1, "spread": 2.5}}, "in_r²SCAN": {"start's_distance_from_the_void_Å": 2.0, "at_the_start": {"neighbours": {"Cu": {"count": 10, "shortest_Å": 2.53, "mean_Å": 2.83}, "Ta": {"count": 4, "shortest_Å": 2.72, "mean_Å": 2.88}}, "charge_e": -0.4, "volume_Å³": 20.1, "moment_μB": 0.0}, "host_atoms_displaced_over_1_Å_at_the_start": {"Cu": 2}, "rise_in_the_cell's_pressure_on_insertion_GPa": 3.02, "estimated_change_at_a_relaxed_volume_eV": {"solution_energy": -0.22, "barrier": -0.1}, "at_the_top": {"neighbours": {"Cu": {"count": 6, "shortest_Å": 2.47, "mean_Å": 2.7}, "Ta": {"count": 6, "shortest_Å": 2.69, "mean_Å": 3.03}}, "charge_e": -0.41, "volume_Å³": 20.4, "moment_μB": 0.0}, "moving_most_across_the_top": "Ta, 5.3 Å from the guest", "at_the_end": {"neighbours": {"Cu": {"count": 4, "shortest_Å": 2.5, "mean_Å": 2.57}, "Ta": {"count": 6, "shortest_Å": 2.91, "mean_Å": 3.01}}, "charge_e": -0.44, "volume_Å³": 20.9, "moment_μB": 0.0}, "jump_Å": 2.61, "neighbours_left_behind": 8, "other_atoms_that_moved_over_1_Å": ["Cu 2.7", "Ta 2.5", "Ta 2.2", "Cu 2.0", "Cu 1.4"], "band": [[0.0, 0.0], [0.2, 0.19], [0.6, 0.34], [1.1, 0.4], [1.5, 0.52], [1.9, 0.82], [2.0, 0.94], [2.1, 0.9], [2.2], [2.4, 0.62], [2.6, 0.35]], "other_bands'_tops_eV": ["1.19 (unfinished)", "2.00 (unfinished)", "2.14 (unfinished)"], "moved_with_spin": false, "rise_in_the_cell's_pressure_from_start_to_top_GPa": 0.59}}, {"cell": 1, "solution_energy_eV": {"PBEsol": 0.74, "RPBE": 0.8}, "barrier_eV": {"r²SCAN": 1.0, "RPBE": 0.77}, "top_over_the_element_eV": {"r²SCAN": 1.82, "PBEsol": 1.66, "RPBE": 1.57}, "end_over_start_eV": {"r²SCAN": 0.76, "PBEsol": 0.7, "RPBE": 0.64}, "log10_of_the_hop's_rate_per_s": {"100 °C": {"r²SCAN": -0.6, "PBEsol": 0.6, "RPBE": 2.5, "spread": 3.1}, "400 °C": {"r²SCAN": 5.6, "PBEsol": 6.3, "RPBE": 7.4, "spread": 1.8}}, "in_r²SCAN": {"start's_distance_from_the_void_Å": 0.6, "at_the_start": {"neighbours": {"Cu": {"count": 5, "shortest_Å": 2.46, "mean_Å": 2.66}, "Ta": {"count": 6, "shortest_Å": 2.6, "mean_Å": 2.84}}, "charge_e": -0.68, "volume_Å³": 20.0, "moment_μB": 0.0}, "host_atoms_displaced_over_1_Å_at_the_start": {"Ta": 1}, "rise_in_the_cell's_pressure_on_insertion_GPa": 2.94, "estimated_change_at_a_relaxed_volume_eV": {"solution_energy": -0.21, "barrier": -0.05}, "at_the_top": {"neighbours": {"Cu": {"count": 3, "shortest_Å": 2.51, "mean_Å": 2.69}, "Ta": {"count": 7, "shortest_Å": 2.59, "mean_Å": 2.85}}, "charge_e": -0.77, "volume_Å³": 21.1, "moment_μB": 0.0}, "moving_most_across_the_top": "the guest", "at_the_end": {"neighbours": {"Cu": {"count": 2, "shortest_Å": 2.51, "mean_Å": 2.6}, "Ta": {"count": 9, "shortest_Å": 2.66, "mean_Å": 2.95}}, "charge_e": -0.87, "volume_Å³": 21.6, "moment_μB": 0.0}, "jump_Å": 2.34, "neighbours_left_behind": 5, "other_atoms_that_moved_over_1_Å": ["Ta 1.6"], "band": [[0.0, 0.0], [0.4, 0.35], [0.8, 0.81], [1.2, 0.93], [1.5, 0.89], [1.7, 0.88], [1.9, 0.84], [2.1, 0.7], [2.3, 0.62]], "other_bands'_tops_eV": ["0.93", "1.09", "1.09", "1.34 (unfinished)", "1.34 (unfinished)"], "moved_with_spin": false, "rise_in_the_cell's_pressure_from_start_to_top_GPa": 0.35}}, {"cell": 2, "took_the_site_of_a_host_atom": "Cu", "barrier_eV": {"r²SCAN": 0.57, "PBEsol": 0.54, "RPBE": 0.58}, "end_over_start_eV": {"r²SCAN": 0.41, "PBEsol": 0.41, "RPBE": 0.32}, "log10_of_the_hop's_rate_per_s": {"100 °C": {"r²SCAN": 5.2, "PBEsol": 5.5, "RPBE": 5.1, "spread": 0.4}, "400 °C": {"r²SCAN": 8.9, "PBEsol": 9.1, "RPBE": 8.8, "spread": 0.3}}, "in_r²SCAN": {"start's_distance_from_the_void_Å": 1.9, "at_the_start": {"neighbours": {"Cu": {"count": 7, "shortest_Å": 2.46, "mean_Å": 2.7}, "Ta": {"count": 4, "shortest_Å": 2.8, "mean_Å": 3.06}}, "charge_e": -0.22, "volume_Å³": 20.9, "moment_μB": 0.0}, "host_atoms_displaced_over_1_Å_at_the_start": {"Cu": 2}, "rise_in_the_cell's_pressure_on_insertion_GPa": 2.96, "estimated_change_at_a_relaxed_volume_eV": {"solution_energy": -0.22, "barrier": 0.01}, "at_the_top": {"neighbours": {"Cu": {"count": 8, "shortest_Å": 2.38, "mean_Å": 2.53}, "Ta": {"count": 2, "shortest_Å": 2.96, "mean_Å": 3.25}}, "charge_e": 0.0, "volume_Å³": 18.3, "moment_μB": 0.0}, "moving_most_across_the_top": "the guest", "at_the_end": {"neighbours": {"Cu": {"count": 8, "shortest_Å": 2.45, "mean_Å": 2.61}, "Ta": {"count": 2, "shortest_Å": 2.77, "mean_Å": 3.11}}, "charge_e": -0.08, "volume_Å³": 19.8, "moment_μB": 0.0}, "jump_Å": 3.26, "neighbours_left_behind": 9, "other_atoms_that_moved_over_1_Å": ["Cu 3.0", "Cu 1.9", "Cu 1.6", "Cu 1.1"], "band": [[0.0, 0.0], [0.5, 0.12], [1.2, 0.34], [1.5, 0.57], [1.8, 0.51], [2.0, 0.64], [2.1, 0.57], [2.4, 0.54], [2.8, 0.55], [3.1, 0.49], [3.3, 0.43]], "other_bands'_tops_eV": ["1.49", "0.79 (unfinished)", "0.99 (unfinished)", "1.94 (unfinished)", "3.51 (unfinished)"], "moved_with_spin": false, "rise_in_the_cell's_pressure_from_start_to_top_GPa": -0.08}}, {"cell": 2, "took_the_site_of_a_host_atom": "Cu", "solution_energy_eV": {"r²SCAN": 0.4, "PBEsol": 0.37, "RPBE": 0.55}, "end_over_start_eV": {"PBEsol": 0.93, "RPBE": 0.85}, "log10_of_the_hop's_rate_per_s": {"100 °C": {"r²SCAN": -4.5, "PBEsol": -4.9, "RPBE": -4.4, "spread": 0.5}, "400 °C": {"r²SCAN": 3.5, "PBEsol": 3.3, "RPBE": 3.6, "spread": 0.3}}, "in_r²SCAN": {"start's_distance_from_the_void_Å": 2.8, "at_the_start": {"neighbours": {"Cu": {"count": 6, "shortest_Å": 2.56, "mean_Å": 2.77}, "Ta": {"count": 6, "shortest_Å": 2.81, "mean_Å": 2.95}}, "charge_e": -0.61, "volume_Å³": 21.4, "moment_μB": 0.0}, "host_atoms_displaced_over_1_Å_at_the_start": {"Cu": 3}, "rise_in_the_cell's_pressure_on_insertion_GPa": 2.72, "estimated_change_at_a_relaxed_volume_eV": {"solution_energy": -0.19, "barrier": -0.02}, "at_the_top": {"neighbours": {"Cu": {"count": 5, "shortest_Å": 2.35, "mean_Å": 2.57}, "Ta": {"count": 6, "shortest_Å": 2.61, "mean_Å": 2.91}}, "charge_e": -0.5, "volume_Å³": 19.3, "moment_μB": 0.0}, "moving_most_across_the_top": "Cu, 2.4 Å from the guest", "at_the_end": {"neighbours": {"Cu": {"count": 4, "shortest_Å": 2.4, "mean_Å": 2.68}, "Ta": {"count": 8, "shortest_Å": 2.6, "mean_Å": 3.02}}, "charge_e": -0.62, "volume_Å³": 21.0, "moment_μB": 0.0}, "jump_Å": 3.02, "neighbours_left_behind": 7, "other_atoms_that_moved_over_1_Å": ["Cu 2.4", "Cu 2.3", "Cu 2.0"], "band": [[0.0, 0.0], [0.4, 0.89], [1.6, 0.99], [2.1, 0.45], [2.7, 1.24], [2.7, 1.01], [3.0, 0.78]], "other_bands'_tops_eV": ["1.31", "1.57 (unfinished)", "1.61 (unfinished)", "2.97 (unfinished)", "4.00 (unfinished)"], "proposed_paths_that_gave_no_band": 1, "moved_with_spin": false, "rise_in_the_cell's_pressure_from_start_to_top_GPa": 0.18}}, {"cell": 3, "took_the_site_of_a_host_atom": "Cu", "solution_energy_eV": {"r²SCAN": 0.03, "PBEsol": 0.0, "RPBE": 0.26}, "end_over_start_eV": {"PBEsol": 2.04, "RPBE": 1.97}, "log10_of_the_hop's_rate_per_s": {"100 °C": {"r²SCAN": -15.4, "PBEsol": -16.0, "RPBE": -14.3, "spread": 1.7}, "400 °C": {"r²SCAN": -2.5, "PBEsol": -2.8, "RPBE": -1.9, "spread": 0.9}}, "in_r²SCAN": {"start's_distance_from_the_void_Å": 3.2, "at_the_start": {"neighbours": {"Cu": {"count": 3, "shortest_Å": 2.68, "mean_Å": 2.73}, "Ta": {"count": 7, "shortest_Å": 2.73, "mean_Å": 2.92}}, "charge_e": -0.74, "volume_Å³": 22.0, "moment_μB": 0.0}, "host_atoms_displaced_over_1_Å_at_the_start": {"Cu": 4}, "rise_in_the_cell's_pressure_on_insertion_GPa": 2.65, "estimated_change_at_a_relaxed_volume_eV": {"solution_energy": -0.17, "barrier": -0.1}, "at_the_top": {"neighbours": {"Cu": {"count": 5, "shortest_Å": 2.45, "mean_Å": 2.63}, "Ta": {"count": 5, "shortest_Å": 2.74, "mean_Å": 2.91}}, "charge_e": -0.45, "volume_Å³": 21.0, "moment_μB": 0.0}, "moving_most_across_the_top": "Cu, 2.6 Å from the guest", "at_the_end": {"neighbours": {"Cu": {"count": 6, "shortest_Å": 2.49, "mean_Å": 2.72}, "Ta": {"count": 7, "shortest_Å": 2.72, "mean_Å": 3.07}}, "charge_e": -0.39, "volume_Å³": 20.7, "moment_μB": 0.0}, "jump_Å": 2.14, "neighbours_left_behind": 3, "other_atoms_that_moved_over_1_Å": ["Cu 2.5", "Cu 1.9", "Ta 1.2", "Ta 1.2"], "band": [[0.0, 0.0], [0.0, 0.06], [0.1, 0.13], [0.1, 0.28], [0.2, 0.73], [0.4, 1.09], [1.0, 1.65], [1.4, 1.76], [1.6, 1.87], [1.9, 1.99], [2.1, 1.93]], "other_bands'_tops_eV": ["2.11", "1.43 (to no well)", "2.54 (unfinished)", "3.30 (unfinished)"], "moved_with_spin": false, "rise_in_the_cell's_pressure_from_start_to_top_GPa": 0.67}}, {"cell": 3, "took_the_site_of_a_host_atom": "Cu", "barrier_eV": {"PBEsol": 0.98, "RPBE": 0.97}, "end_over_start_eV": {"PBEsol": 0.01, "RPBE": 0.13}, "log10_of_the_hop's_rate_per_s": {"100 °C": {"r²SCAN": -1.0, "PBEsol": -0.4, "RPBE": -0.2, "spread": 0.8}, "400 °C": {"r²SCAN": 5.4, "PBEsol": 5.8, "RPBE": 5.9, "spread": 0.5}}, "host_settled_by_eV": {"r²SCAN": 0.19}, "in_r²SCAN": {"start's_distance_from_the_void_Å": 1.6, "at_the_start": {"neighbours": {"Cu": {"count": 5, "shortest_Å": 2.72, "mean_Å": 2.88}, "Ta": {"count": 7, "shortest_Å": 2.69, "mean_Å": 2.9}}, "charge_e": -0.75, "volume_Å³": 21.6, "moment_μB": 0.0}, "host_atoms_displaced_over_1_Å_at_the_start": {"Cu": 3, "Ta": 1}, "rise_in_the_cell's_pressure_on_insertion_GPa": 2.95, "estimated_change_at_a_relaxed_volume_eV": {"solution_energy": -0.19, "barrier": -0.04}, "at_the_top": {"neighbours": {"Cu": {"count": 7, "shortest_Å": 2.48, "mean_Å": 2.68}, "Ta": {"count": 4, "shortest_Å": 2.71, "mean_Å": 2.94}}, "charge_e": -0.34, "volume_Å³": 20.0, "moment_μB": 0.0}, "moving_most_across_the_top": "the guest", "at_the_end": {"neighbours": {"Cu": {"count": 7, "shortest_Å": 2.57, "mean_Å": 2.62}, "Ta": {"count": 4, "shortest_Å": 2.84, "mean_Å": 2.98}}, "charge_e": -0.27, "volume_Å³": 19.8, "moment_μB": 0.0}, "jump_Å": 2.48, "neighbours_left_behind": 6, "other_atoms_that_moved_over_1_Å": ["Cu 3.0", "Cu 2.5", "Ta 1.3", "Cu 1.3", "Cu 1.2", "Cu 1.0"], "band": [[0.0, 0.0], [0.1, 0.08], [0.1, 0.2], [0.2, 0.51], [0.6, 0.92], [1.1, 1.11], [1.6, 1.03], [2.0, 0.83], [2.2, 0.55], [2.4, 0.24], [2.5, 0.15]], "other_bands'_tops_eV": ["1.32", "1.32 (unfinished)", "1.99 (unfinished)", "2.87 (unfinished)"], "moved_with_spin": false, "rise_in_the_cell's_pressure_from_start_to_top_GPa": 0.26}}], "run_times": ["a search for paths on the learned potential PET-MAD-S 1.6 (101 atoms): 2,773 s on 16 vCPUs (Intel Xeon).", "r²SCAN relaxations and elastic bands in our DFT code, for a guest in a void, 12 runs (101 atoms): 51 to 155 s each on one H100.", "searches for saddles and their ends with a learned potential, and not DFT, 6 runs (101 atoms): 27 to 101 s each on one shared H100.", "searches for lower electronic states, and single points in r²SCAN, PBEsol and RPBE, in our DFT code, 8 runs (100 to 101 atoms): 54 to 175 s each on one H100.", "r²SCAN relaxation of an element's crystal in our DFT code (2 atoms): 18 s on 8 vCPUs (AMD EPYC).", "PBEsol relaxation of an element's crystal in our DFT code (2 atoms): 12 s on 8 vCPUs (AMD EPYC).", "RPBE relaxation of an element's crystal in our DFT code (2 atoms): 16 s on 8 vCPUs (AMD EPYC).", "searches for lower electronic states, and single points in r²SCAN, PBEsol and RPBE, in our DFT code, 2 runs (100 atoms): 49 to 52 s each on one H200."]}